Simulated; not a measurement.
{"step": "Si–H → bare Si + H in a nearby bond, in a cell of charge −1", "site": "a dangling bond on Si, backed by two Ge and one O", "place": "0.4 Å into the Si₀.₇₅Ge₀.₂₅ from interface 4, the lower (001) face of Si₀.₇₅Ge₀.₂₅ under SiO₂", "stack": "HfO₂/SiO₂ on Si₀.₇₅Ge₀.₂₅(001)", "series": ["H that leaves one passivated site, to end in a nearby bond (at H114, a dangling bond on Si, backed by two Ge and one O) in a stack of HfO₂/SiO₂ on Si₀.₇₅Ge₀.₂₅(001), by the charge", "the step X–H → bare X + H in a nearby bond, in a cell of charge −1 (X is the site's own atom), at the dangling bonds in a stack of HfO₂/SiO₂ on Si₀.₇₅Ge₀.₂₅(001)"], "model": "The clean cell has 289 atoms and is 10.9 × 10.9 Å in the plane. It repeats 16 Å of Si₀.₇₅Ge₀.₂₅, 6 Å of amorphous SiO₂, 10 Å of amorphous HfO₂ and 6 Å of amorphous SiO₂, with no vacuum. The cell is a periodic stack of 16 Å of Si₀.₇₅Ge₀.₂₅(001), at Si's r²SCAN lattice in the plane, and 10 Å of amorphous HfO₂, of about 9.5 g/cm³, with 6 Å of amorphous SiO₂ between them on each side. The alloy is ordered, and its outermost plane on each face is all Si. The channel's two faces have 24 Si–O and 4 Si–H bonds, and 2 Si–Si between their own atoms. The film has just enough oxygen to close every shell. The learned potentials NEP89 and PET-MAD melted the film and cooled it over about 160 ps, with restraints that kept the faces' chosen bonds, the layers and a small dipole, and kept it from crystallising. It was chosen from several such quenches for a clean gap and a weak field in the channel, in r²SCAN, as HfO₂/SiO₂ on Si(001), whose elements were then changed. r²SCAN made and undid 12 defects in it, to let it settle, and relaxed its atoms and its period. A real interface has many local structures, and this is only one model.", "method": "Plane-wave PAW DFT in our DFT code, with waves that fade out about a cutoff of 510 eV and end at 561, the one k-point (¼, ¼, ¼) and 0.01 eV of Gaussian smearing. A model of springs sketched routes for this step, with its possible partners and the sides from which they meet. A learned potential followed those, and proposed 4 routes. The meta-GGA r²SCAN took a single point at each one's top, and relaxed the ends of the lowest 1, with all atoms free in a fixed lattice. It ran a climbing-image nudged elastic band of five inner images on 1 of them. The screened hybrid HSE06 then relaxed that route's ends and band again. The values in the double range-separated hybrid HISS are single points on HSE06's structures. A charge's periodic images are removed by this study's own solution of Komsa and Pasquarello's model for layered dielectrics. A band edge is the bulk's in the same functional, lined up by the potential in its layer. Every functional's start, top and end were solved with a search for lower electronic states. This is one step at one site of one model, and another mechanism can be lower. The energies have no vibrations, tunnelling or temperature.", "known_errors": "Against 10 measured activation energies of H₂'s reaction with dangling bonds and of the H's loss, with zero-point terms, HSE06 was 0.35 eV off on average (16% of their size). That missed our marks, but beat predicting no change between like cases. The others' mean misses were: HISS 0.36 eV (17%), r²SCAN 0.39 eV (18%). At the Si and Ge of a channel, its barriers counted from H₂ in the gas were on average 0.33 eV too low (21%), and its energies to free an H atom 0.48 eV too high (18%). Some of the measured barriers count from H₂ dissolved in the oxide, which could move that first error by 0.1 eV (6%) either way. Those are all in Si, SiGe, SiC or SiO₂, and no other material's, passivant's or step's energy was checked. This stack's HSE06 barrier for holes from amorphous HfO₂ into amorphous SiO₂, as a mean over its interfaces, is 0.54 eV (53%) under the median of 2 laboratories' measurements. In 162 cases drawn at random, a wider search from another seed found a top over 0.1 eV lower in r²SCAN for 11, by up to 1.05 eV (65% of its barrier). In 124 cases, VASP's r²SCAN barrier on the same structures differed by 0.01 eV on average (0.9%).", "notes": ["In HSE06 and r²SCAN H290 ends on Si1 alone, and not midway in a bond.", "In HSE06, HISS and r²SCAN the start has an electron in the stack's own bands, or on atoms further from the site. Its energy then may depend on this thin cell, so no barrier or reaction energy uses it."], "conventions": "The reaction energy is the end's less the start's. Each is this route's own local minimum, with the reactants or the products side by side, and their lowest form can lie well under it. Atoms keep their numbers in the clean stack, but for added ones and the site's own H, which follow those, and z runs across the layers. Each near atom is given in one periodic image, so a bond may cross the cell's edge. An IAO charge is an atom's charge in our DFT code's intrinsic atomic orbitals. This thin cell's gap is wider than the bulk's, so it can hold a carrier on atoms that it would leave in a thick layer.", "bonds_in_HSE06": {"broken": ["Si4–H290"], "formed": ["Si1–H290"]}, "reverse_barrier_eV": {"HSE06": 0.65, "HISS": 0.84, "r²SCAN": 0.64}, "eV over the neutral passivated site alone and an electron at the conduction edge of Si₀.₇₅Ge₀.₂₅": {"top": {"HSE06": 2.41, "HISS": 2.64, "r²SCAN": 2.37}, "end": {"HSE06": 1.76, "HISS": 1.8, "r²SCAN": 1.74}}, "paths": {"HSE06": {"distance_along_it_angstrom": [0.0, 0.9, 1.69, 2.61, 3.38, 4.1, 4.95], "uncorrected_energy_eV": [0.0, 0.24, 1.02, 1.93, 1.45, 1.32, 1.27], "lengths_angstrom": {"Si1–H290": [4.29, 3.7, 2.97, 1.89, 1.52, 1.5, 1.5], "Si4–H290": [1.49, 1.49, 1.53, 1.9, 2.73, 3.04, 3.2], "Ge10–H290": [3.26, 3.09, 2.85, 2.62, 2.74, 2.76, 2.75]}}, "r²SCAN": {"distance_along_it_angstrom": [0.0, 0.81, 1.74, 2.65, 3.44, 4.22, 4.92], "uncorrected_energy_eV": [0.0, 0.18, 1.03, 1.86, 1.38, 1.24, 1.21], "lengths_angstrom": {"Si1–H290": [4.3, 3.8, 2.98, 1.91, 1.52, 1.5, 1.5], "Si4–H290": [1.49, 1.49, 1.52, 1.9, 2.76, 3.08, 3.2], "Ge10–H290": [3.26, 3.12, 2.85, 2.62, 2.74, 2.76, 2.76]}}}, "hydrogen's_vibrations_in_r²SCAN": {"moving_atoms_with_all_others_held": ["H290"], "harmonic_modes_per_cm": {"start": [638, 739, 2137], "top": ["657i", 808, 1043], "end": [546, 1010, 2041]}, "zero_point_energy_to_add_eV": {"barrier": {"H": -0.103, "D": -0.073}, "reverse_barrier": {"H": -0.108, "D": -0.077}, "reaction_energy": {"H": 0.005, "D": 0.004}}}, "rates": {"about": "Estimates as (kT/h) exp(−barrier/kT), with any zero-point term above, and with no entropy or tunnelling. They are for atoms that already lie as at that end, so the supply of a reactant isn't in them. A barrier under 0.15 eV has none, nor has a path with no top between its ends, or an end that is held or that lies over a dip. The isotope ratio is from the harmonic partition functions of the modes above. An error of 0.1 eV is a factor of 18 at 125 °C, and of 6 at 400 °C.", "reverse at 125 °C": {"log10_per_second": {"HSE06": 6.1, "HISS": 3.7, "r²SCAN": 6.2}, "spread_in_decades": 2.5, "rate_over_that_with_D_for_every_moving_H": 2.7}, "reverse at 400 °C": {"log10_per_second": {"HSE06": 9.1, "HISS": 7.7, "r²SCAN": 9.2}, "spread_in_decades": 1.5, "rate_over_that_with_D_for_every_moving_H": 1.9}}, "electrons_in_HSE06": {"gap of Si₀.₇₅Ge₀.₂₅, eV": 0.91, "start": {"iao_charges": {"H290": -0.12, "Si4": 0.72, "Si1": 1.07, "Ge10": -0.22}, "hirshfeld_spins": {"Si50": 0.02, "Si33": 0.02, "Si39": 0.02, "Si41": 0.02}}, "top": {"iao_charges": {"H290": -0.21, "Si4": 0.55, "Si1": 1.02, "Ge10": -0.19}, "hirshfeld_spins": {"Si4": 0.4, "Ge10": 0.12, "Ge15": 0.08}, "localised orbitals over the valence edge of Si₀.₇₅Ge₀.₂₅": [{"eV": 0.22, "spin": "down", "filling": 1.0, "largest_shares": {"Ge9": 0.09, "Ge15": 0.08, "Si1": 0.07, "Ge10": 0.07}}, {"eV": 0.32, "spin": "up", "filling": 1.0, "largest_shares": {"Si4": 0.21, "Ge10": 0.16, "H290": 0.08, "Ge9": 0.05}}, {"eV": 1.45, "spin": "down", "filling": 0.0, "largest_shares": {"Si4": 0.14, "Ge10": 0.07, "H290": 0.04, "Ge15": 0.04}}]}, "end": {"iao_charges": {"H290": -0.16, "Si4": 0.53, "Si1": 0.99, "Ge10": -0.28}, "hirshfeld_spins": {"Si4": 0.57}, "localised orbitals over the valence edge of Si₀.₇₅Ge₀.₂₅": [{"eV": 0.25, "spin": "up", "filling": 1.0, "largest_shares": {"Ge10": 0.16, "Si4": 0.08, "Si1": 0.06, "Ge15": 0.06}}, {"eV": 0.27, "spin": "down", "filling": 1.0, "largest_shares": {"Ge10": 0.19, "Ge9": 0.07, "Si1": 0.07, "Si4": 0.05}}, {"eV": 1.82, "spin": "down", "filling": 0.0, "largest_shares": {"Si4": 0.21, "Ge10": 0.04, "Ge15": 0.03, "Si20": 0.03}}]}}, "ends_in_HSE06": {"start": [{"atom": "H290", "bonds_angstrom": {"Si4": 1.488}}, {"atom": "Si4", "bonds_angstrom": {"H290": 1.488, "O110": 1.635, "Ge10": 2.355, "Ge15": 2.362}, "bond_angles_degrees": [103.9, 105.5, 108.2, 111.8, 112.3, 114.4]}, {"atom": "Si1", "bonds_angstrom": {"O109": 1.628, "O111": 1.668, "Ge9": 2.327, "Ge10": 2.416}, "bond_angles_degrees": [97.5, 104.8, 105.1, 109.1, 109.5, 129.5]}, {"atom": "Ge10", "bonds_angstrom": {"Si4": 2.355, "Si19": 2.402, "Si18": 2.415, "Si1": 2.416}, "bond_angles_degrees": [102.4, 102.6, 108.3, 110.4, 115.8, 117.3]}], "end": [{"atom": "H290", "bonds_angstrom": {"Si1": 1.495}}, {"atom": "Si4", "bonds_angstrom": {"O110": 1.648, "Ge15": 2.365, "Ge10": 2.382}, "bond_angles_degrees": [101.8, 105.7, 116.0]}, {"atom": "Si1", "bonds_angstrom": {"H290": 1.495, "O109": 1.666, "O111": 1.731, "Ge9": 2.384, "Ge10": 2.552}}, {"atom": "Ge10", "bonds_angstrom": {"Si18": 2.354, "Si4": 2.382, "Si19": 2.386, "Si1": 2.552}, "bond_angles_degrees": [97.6, 105.3, 106.3, 111.2, 115.2, 118.7]}]}, "near_atoms_in_HSE06_angstrom": {"start": {"H290": [1.9, -1.08, -0.14], "Si1": [-1.22, 1.59, 1.11], "Si4": [1.25, -1.65, 1.07], "O111": [-2.01, 1.48, -0.35], "O109": [0.03, 2.6, 0.84], "Ge10": [0.01, -0.1, 2.33], "O110": [0.13, -2.74, 0.58], "O194": [-0.39, 2.75, -1.93], "O152": [2.32, 1.78, -1.75], "Si243": [-1.92, 2.17, -1.8], "O232": [-1.96, 1.01, -2.94], "Si2": [1.23, 3.7, 1.01], "Si3": [-0.82, -3.98, 1.08], "O118": [-3.95, -1.47, -0.62], "Ge9": [-2.75, 2.59, 2.54], "Si18": [1.48, 1.22, 3.72], "O115": [4.24, 1.01, -0.17], "Si19": [-1.3, -1.52, 3.75], "Ge15": [2.77, -2.86, 2.41], "Si185": [3.93, 1.46, -1.67], "Si11": [-2.57, -2.9, 2.28], "Si13": [2.85, 2.62, 2.39], "Si8": [-4.23, -1.78, 0.99], "O199": [4.38, 0.29, -2.7], "Ge17": [-1.26, 4.06, 3.77], "H116": [-4.1, 3.83, -0.05], "Ge26": [0.11, 2.58, 5.13], "Si6": [-4.58, 3.4, 1.28], "Si25": [-2.56, -0.2, 5.24], "Si20": [1.52, -4.24, 3.89]}, "top, those over 0.1 Å from the start": {"H290": [0.0, 0.0, 0.0], "Si1": [-1.03, 1.3, 0.91], "Si4": [1.01, -1.34, 0.89], "O109": [0.11, 2.47, 0.81], "Ge10": [0.0, -0.11, 2.62], "O110": [-0.04, -2.58, 0.6], "Ge9": [-2.64, 2.43, 2.37], "Si18": [1.51, 1.24, 3.83], "Si19": [-1.34, -1.59, 3.86], "Ge15": [2.65, -2.76, 2.21], "Ge17": [-1.28, 3.99, 3.68]}, "end, those over 0.1 Å from the start": {"H290": [-1.14, 0.09, 0.02], "Si1": [-1.23, 1.37, 0.79], "Si4": [1.27, -1.63, 1.23], "O111": [-2.23, 2.09, -0.43], "O109": [0.12, 2.34, 0.68], "Ge10": [0.02, -0.05, 2.5], "O110": [0.18, -2.75, 0.71], "O194": [-0.39, 2.88, -2.07], "Si243": [-1.98, 2.44, -1.94], "O232": [-1.99, 1.15, -2.97], "Si2": [1.2, 3.53, 0.97], "Ge9": [-2.67, 2.36, 2.41], "Si18": [1.58, 1.12, 3.82], "Si19": [-1.22, -1.62, 3.81], "Ge15": [2.8, -2.96, 2.44], "Ge17": [-1.25, 3.86, 3.71], "H116": [-4.19, 3.79, -0.09], "Ge26": [0.17, 2.49, 5.15], "Si6": [-4.53, 3.32, 1.27], "Si25": [-2.53, -0.3, 5.26], "Si20": [1.54, -4.4, 3.86]}}, "run_times": ["r²SCAN relaxation in our DFT code (289 atoms): 197 s on 16 vCPUs (AMD EPYC).", "r²SCAN single point with a search for lower states in our DFT code (289 atoms): 242 s on 32 vCPUs (AMD EPYC).", "sketches of the reaction's routes from a model of springs: 3 s on 2 vCPUs (AMD EPYC).", "searches for saddles and their ends with a learned potential, and not DFT (289 atoms): 41 s on one shared H100.", "r²SCAN single point in our DFT code, 4 runs (289 atoms): 233 to 430 s each on 32 vCPUs (AMD EPYC, AMD EPYC 9755, Intel Xeon).", "r²SCAN relaxation of a reaction's end in our DFT code (289 atoms): 408 s on 32 vCPUs (AMD EPYC 9755).", "r²SCAN relaxation of a reaction's end in our DFT code (289 atoms): 24 s on one H100.", "r²SCAN elastic band in our DFT code (289 atoms): 200 s on one H100.", "r²SCAN single point with a search for lower states in our DFT code, 3 runs (289 atoms): 27 to 39 s each on one H100.", "HSE06 relaxation in our DFT code (289 atoms): 642 s on 32 vCPUs (AMD EPYC).", "HSE06 single point with a search for lower states in our DFT code (289 atoms): 87 s on one H200.", "HSE06 relaxation of a reaction's end in our DFT code (289 atoms): 75 s on one H100.", "HSE06 relaxation of a reaction's end in our DFT code (289 atoms): 3,229 s on 32 vCPUs (Intel Xeon).", "HSE06 elastic band in our DFT code (289 atoms): 436 s on one H100.", "HSE06 single point with a search for lower states in our DFT code, 3 runs (289 atoms): 76 to 112 s each on one H100.", "HISS single point with a search for lower states in our DFT code, 4 runs (289 atoms): 88 to 123 s each on one H100.", "r²SCAN displacements of hydrogen in our DFT code, 3 runs (289 atoms): 583 to 1,897 s each on 32 vCPUs (Intel Xeon)."]}